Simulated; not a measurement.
{"formula": "Zr4GaC2Sb", "space_group": "P-6m2", "property": "orbital make-up of the electronic states", "method": {"name": "r²SCAN, with Löwdin's projections of the states", "program": "our DFT code", "known_error": "In our tests on 61 crystals, our DFT code and VASP agreed within 0.05 eV on a centre and 1 point on a share nine times in ten, but another choice of orbitals often changes a share by 10 to 60% of itself, and typically moves a centre by 0.1 eV, or by 0.3 for an early metal's d and 0.7 for a metal's p."}, "notes": ["Our DFT code projects the states on free atoms' orbitals, made orthogonal by Löwdin's method, and our own script averages over energy, so counts and shares are approximate.", "A shell's centre is the mean energy of the middle 80% of its filled states, over all its element's atoms, and its marks are the means around their 10% and 90% points. Its count includes its share of the bonds, so a formally empty shell has one too.", "Energies are from the Fermi level, and states are counted down to −17 eV. A shell may have gaps between its marks, so its centre is a mean and needn't be a level. Weight in a distant band can pull a mark far out, and the centre too.", "Densities of states are of both spins, and are converged to about 5%, except beside narrow peaks and in dips. Those at the Fermi level are averaged over about 0.1 eV, so beside a steep edge they take in its tail.", "The rest of the states lies in shells that aren't named, such as most elements' outer s, or in no orbital, as between the atoms. Most metals' empty p shells aren't projected on, so their neighbours' counts and shares take in part of that weight.", "These states are calculated without spin–orbit coupling, which would split Sb 5p."], "values": {"filled_shells": {"Zr 4d": {"electrons_per_atom": 2.9, "centre_eV": null, "lower_mark_eV": null, "upper_mark_eV": -0.5}, "Ga 4s": {"electrons_per_atom": 1.3, "centre_eV": -5.75, "lower_mark_eV": -7.6, "upper_mark_eV": -3.0}, "Ga 4p": {"electrons_per_atom": 2.2, "centre_eV": -1.81, "lower_mark_eV": -5.7, "upper_mark_eV": -0.7}, "C 2p": {"electrons_per_atom": 3.3, "centre_eV": -3.28, "lower_mark_eV": -4.5, "upper_mark_eV": -2.4}, "Sb 5s": {"electrons_per_atom": 1.6, "centre_eV": -10.02, "lower_mark_eV": -11.9, "upper_mark_eV": -6.1}, "Sb 5p": {"electrons_per_atom": 3.5, "centre_eV": -3.62, "lower_mark_eV": null, "upper_mark_eV": -1.1}}, "states_at_the_fermi_level_per_eV_per_atom": 0.39, "mean_states_per_eV_per_atom_in_ranges_from_the_fermi_level": {"−1.5 to 0 eV": 0.51, "−0.3 to 0 eV": 0.42, "0 to 0.3 eV": 0.35, "0 to 1.5 eV": 0.42}, "shares_at_the_fermi_level_percent": {"Zr 4d": 65, "Sb 5p": 18, "Ga 4p": 7, "C 2p": 5, "Sb 5s": 1, "Ga 4s": 1, "the rest": 4}, "states_at_the_fermi_level_per_eV_per_atom_of_its_element": {"Zr 4d": 0.5, "Ga 4s": 0.019, "Ga 4p": 0.21, "C 2p": 0.071, "Sb 5s": 0.024, "Sb 5p": 0.57}}, "structure": {"cell": {"a": 3.382, "c": 14.121}, "sites": [["Zr", "2g", 0, 0, 0.3354], ["Zr", "2h", "1/3", "2/3", 0.1588], ["Ga", "1a", 0, 0, 0], ["C", "2i", "2/3", "1/3", 0.2471], ["Sb", "1d", "1/3", "2/3", 0.5]], "relaxed_in": "r²SCAN", "starting_structure": "a calculated one from the Open Quantum Materials Database"}, "ground_state": {"method": "r²SCAN", "program": "our DFT code", "energy_above_hull_meV_per_atom": 50, "magnetic_order": "none"}, "notes_on_the_results": {"notes": ["Part of Zr 4d lies far down, among the s bands, which pull its lower mark down to −7.6 eV, and can pull its centre too, which comes out at −2.68 eV, so neither is given as a value.", "Part of Sb 5p lies far down, among the s bands, which pull its lower mark down to −6.4 eV, so that isn't given as a value.", "Within 1.5 eV of the Fermi level the density of states, per eV and atom and averaged over about 0.1 eV, is highest (0.88) at −1.25 eV. It stays above half of that from −1.63 to −1.07 eV, which reaches beyond those 1.5 eV. Within 1.5 eV of the Fermi level it is lowest (0.34) at −0.55 eV."]}, "run_times": {"this_property": ["Our DFT code, r²SCAN single point with density of states (8 atoms, 432 k-points, 2,420-point k-mesh for the density of states): 49 s on 4 vCPUs (AMD EPYC)."]}}